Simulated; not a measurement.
{"formula": "Zr2TiZn", "space_group": "P4/mmm", "property": "relaxed structure and formation energy", "method": {"name": "r²SCAN", "program": "dft", "known_error": "On alloys and other crystals with few anions or none in our tests, it missed measured formation enthalpies by 0.05 eV per atom and volumes by 1.5% on average. Its competing phases and elements may have used any of our builds. Put on one zero, their energies agreed within 0.13 meV per atom in nine of ten, but about one magnetic run in fifty ended in another state."}, "notes": ["The hull is built from a list of measured and predicted phases of these elements, in the same method. Most of those were relaxed by a learned potential and then loosely by DFT, which in a few left the potential's cell as it was.", "In our tests the cohesive energies of 22 transition metals missed by 0.4 eV per atom on average, and a compound carries its elements' errors in proportion.", "The states at the Fermi level are averaged over about 0.1 eV.", "The formation energy is relative to ω-Zr (lower in r²SCAN than its usual form), ω-Ti (lower in r²SCAN than its usual form) and hcp Zn.", "Our list of phases has no other structure of this formula, so none was compared.", "r²SCAN can give a metal moments that are too large, or that the real one lacks, and can choose the wrong order."], "structure": {"cell": {"a": 4.304, "c": 4.139}, "sites": [["Zr", "2e", 0, 0.5, 0.5], ["Ti", "1a", 0, 0, 0], ["Zn", "1c", 0.5, 0.5, 0]], "relaxed_in": "r²SCAN", "before_relaxation": {"source": "a calculated one from the Alexandria database", "space_group": "P4/mmm", "cell": {"a": 4.305, "c": 4.151}, "sites": [["Zr", "2e", 0, 0.5, 0.5], ["Ti", "1a", 0, 0, 0], ["Zn", "1c", 0.5, 0.5, 0]]}}, "values": {"formation_energy_eV_per_atom": -0.109, "energy_above_hull_meV_per_atom": 52, "cohesive_energy_eV_per_atom": 4.49, "band_gap_eV": 0.0, "states_at_fermi_level_per_eV_per_atom": 0.72, "unenhanced_sommerfeld_coefficient_mJ_per_K2_per_mol_of_atoms": 1.7, "density_g_per_cm3": 6.41, "volume_Å3_per_atom": 19.16, "magnetic_order": "antiferromagnetic", "kind_of_order_is_decided_in_this_method": true, "net_moment_μB_per_formula_unit": 0.0, "dimensions_of_bonding": 3, "is_polar": false, "nearest_neighbours_Å": {"Zr–Ti": 2.99, "Zr–Zn": 2.99}, "neighbours": {"Zr": "4 Ti at 2.99 Å, 4 Zn at 2.99 Å and 4 Zr at 3.04 Å [cuboctahedron]", "Ti": "8 Zr at 2.99 Å and 4 Zn at 3.04 Å [cuboctahedron]", "Zn": "8 Zr at 2.99 Å and 4 Ti at 3.04 Å [cuboctahedron]"}, "lowest_mixture_of_other_formulas": [{"formula": "ZrZn", "space_group": "Pm-3m", "share_of_atoms": 0.5, "formation_energy_eV_per_atom": -0.322, "structure_is_from": "the Materials Project"}, {"formula": "Ti", "share_of_atoms": 0.25}, {"formula": "Zr", "share_of_atoms": 0.25}], "energy_above_that_mixture_meV_per_atom": 52}, "notes_on_the_results": {"notes": ["DFT reaches this structure both by itself and after a learned potential has taken the relaxation's first steps. No distortion of lower symmetry was looked for, except any that an order of spins or orbitals brings, so the crystal may be unstable against one."]}, "run_times": {"relaxation_and_ground_state": ["The learned potential PET-MAD, first guess at the structure, which DFT may not use (4 atoms): 14 s on 4 vCPUs (Intel Xeon).", "r²SCAN single point, 12 runs: from 6 s (4 atoms, 108 k-points, spin-polarised) to 22 s (8 atoms, 192 k-points, spin-polarised, light settings) on 4 vCPUs (Intel Xeon), summing to 2.4 min.", "r²SCAN single point (8 atoms, 1,408 k-points, spin-polarised): 23 s on 16 vCPUs (AMD EPYC).", "r²SCAN relaxation, 4 runs (4 atoms): from 7 s (490 k-points, 2 steps) to 10 s (490 k-points, 5 steps) on 4 vCPUs (Intel Xeon), summing to 33 s.", "r²SCAN relaxation, 3 runs: from 9 s (4 atoms, 2,662 k-points, 4 steps) to 10 s (8 atoms, 252 k-points, spin-polarised, 5 steps) on 16 vCPUs (AMD EPYC), summing to 28 s.", "r²SCAN single point with band energies (8 atoms, 1,408 k-points, bands at 263 k-points, spin-polarised): 40 s on 16 vCPUs (AMD EPYC).", "Together these used 37 vCPU-minutes."]}}